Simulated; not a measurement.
{"material": "amorphous SiO₂/largely crystalline HfO₂ with an oxide layer of 50% Mg and 50% U", "family": "dipole layers between amorphous silica and largely crystalline hafnia", "design": {"dopant": "U", "codopant": "Mg", "share": 50}, "added_cations_1e14_per_cm2": {"Mg": 3.63, "U": 3.63}, "method": "Learned potentials made this structure. NEP89 quenched the two films, and PET-MAD relaxed them, and then, with every mass set to 25 u, melted the middle of the stack at 5000 K, held it at 3200 K for 4.5 ps, cooled it to 1400 K in 9 ps and then to 100 K, and relaxed it. r²SCAN at 500 eV (PAW, Γ point, dipole correction) then relaxed it for up to 12 steps, towards 0.12 eV/Å. Atoms tagged 0 stayed where the potentials put them, and those tagged 2 moved as one body. The undoped stacks' and crystalline oxides' values were calculated beforehand in the DFT code, with the same PAW files. A threshold shift is the vacuum step of a blank, which is the same stack with a layer of HfO₂, less this stack's.", "check_against_measurements": "This method missed its check: for six elements, differences between mean shifts were 0.32 V off, where 0.25 was allowed and predicting no change gives 0.44. That supports a large change's direction, and not its size. The other quantities are unchecked. No measured shift was compared for U.", "limits": "There is no silicon channel, gate metal or fixed charge, and the layer was put at the interface by hand. The potentials have no explicit long-range electrostatics. PET-MAD's energies favour large dipoles more than r²SCAN's do, so it probably exaggerates differences between layers. The slab's free faces can set its gap. The melt's height is fixed by an assumed volume for each oxide, which the added thickness mostly repeats.", "note": "This is one small glass. Its step scatters from glass to glass by 0.6 to 1.2 V, depending on the layer, so only the mean of many is a prediction. A state's shares are as the DFT code divides it among the atoms, and another division would give other shares.", "zero_of_the_shifts": "The blank only adds HfO₂ to HfO₂, which should shift nothing, yet its vacuum step lies 0.26 ± 0.05 V from that of the stack with no layer, for an unknown cause. So the zero of these shifts is unsure by about that much, and those from the blank were mostly more negative than the measured ones.", "threshold_shift_of_all_cells_V": {"mean": -0.366, "standard_error": 0.068, "cells": 126, "mean_from_the_stack_with_no_layer": -0.092}, "r2SCAN": {"vacuum_step_hafnia_less_silica_eV": -1.387, "slab_gap_eV": 1.477, "highest_filled_state_shares": {"Si": 0.0, "O": 0.93, "Hf": 0.05, "Mg": 0.01, "U": 0.01}, "lowest_empty_state_shares": {"Si": 0.0, "O": 0.1, "Hf": 0.0, "Mg": 0.0, "U": 0.9}, "threshold_shift_V": -0.408, "largest_force_left_eV_per_angstrom": 0.211, "dopants": {"Mg": {"effective_coordination_number": 4.66, "oxygen_bond_angstrom": 2.015, "share_of_its_oxygens_on_Si": 0.26, "share_of_its_oxygens_on_Hf": 0.58}, "U": {"effective_coordination_number": 4.48, "oxygen_bond_angstrom": 2.008, "share_of_its_oxygens_on_Si": 0.24, "share_of_its_oxygens_on_Hf": 0.57}}, "Si_O_Si_bridges": 41, "oxygens_on_one_Si": 13, "O_O_bonds": 0}, "structure_from_the_learned_potentials": {"cell_angstrom": [10.5, 10.5, 29.0], "elements": "Si O O Si O O Si O O O O O O O O O O O Si Si O Si O O O O Si Si O O Si O O Si Si O Si O Si Si O O O O Si Si O O O O O O O Si Si O O O Si Si Si O O Si O O O Si O O O Si O O O O Hf O O O O Hf O O O O Hf O O O O O O Hf O Hf O O Hf O O O O Hf Hf Hf Hf Hf O Hf Hf Hf Hf O Hf Hf Hf O Hf O O O O Hf O Hf O O O O O O O O O O Hf O O Hf O Hf O O O O O Mg O Mg O O O O U U O U O O O O Mg U O O Mg O", "tags": "001001101000110110010000100110111011001001111000011011011100100101110101111211211112112222121222212212221121211121221122111221112212122211222112111111111111111111111111", "positions_angstrom": [[9.808, 4.388, 5.914], [6.827, 3.411, 7.708], [9.031, 9.467, 11.893], [0.954, 9.727, 6.361], [6.502, 7.398, 5.365], [4.963, 6.599, 9.726], [2.988, 4.517, 9.069], [2.878, 5.903, 8.27], [8.491, 7.304, 9.732], [0.759, 0.532, 5.376], [5.803, 4.938, 5.917], [9.678, 7.114, 7.369], [3.149, 9.282, 13.908], [4.546, 1.931, 11.515], [9.866, 4.404, 7.529], [3.083, 8.339, 9.269], [9.936, 3.439, 16.645], [4.779, 7.23, 7.202], [6.358, 0.833, 6.349], [2.828, 3.309, 15.582], [8.28, 4.0, 5.52], [10.03, 7.358, 5.806], [0.396, 3.266, 5.421], [7.738, 0.859, 7.248], [5.817, 4.206, 10.455], [0.888, 8.255, 5.68], [6.811, 3.658, 6.111], [9.927, 10.169, 10.763], [3.029, 10.254, 11.179], [4.859, 0.7, 7.065], [0.069, 4.174, 8.952], [9.91, 6.942, 11.992], [7.645, 4.808, 14.608], [3.263, 0.778, 7.5], [5.806, 3.343, 8.949], [3.298, 4.833, 10.627], [3.914, 7.117, 8.546], [10.159, 9.804, 7.383], [6.028, 2.612, 11.302], [6.037, 6.415, 6.56], [4.265, 3.652, 8.527], [1.98, 4.548, 16.287], [6.328, 2.034, 9.77], [1.621, 3.794, 8.716], [2.357, 7.99, 13.5], [0.844, 1.93, 6.226], [7.196, 6.24, 7.719], [6.655, 10.052, 5.368], [10.175, 5.834, 5.239], [2.049, 2.285, 11.013], [10.393, 5.531, 9.802], [2.39, 1.992, 6.789], [0.741, 9.307, 10.257], [3.275, 1.27, 10.698], [7.415, 8.677, 5.762], [10.456, 0.953, 11.59], [10.103, 2.93, 9.885], [3.354, 1.089, 9.078], [9.21, 0.554, 7.895], [8.287, 7.394, 8.137], [0.444, 2.412, 11.184], [6.299, 2.237, 5.505], [8.869, 8.301, 5.118], [2.295, 8.905, 10.62], [10.222, 1.77, 7.426], [8.335, 5.093, 11.449], [7.121, 2.776, 12.415], [4.757, 5.532, 10.958], [7.6, 8.695, 7.405], [9.082, 0.219, 9.473], [2.43, 9.941, 7.029], [9.246, 6.214, 10.735], [9.364, 7.967, 19.512], [9.815, 10.046, 15.828], [6.261, 5.307, 20.235], [6.237, 8.962, 23.871], [7.452, 6.492, 15.959], [4.696, 7.958, 18.147], [2.739, 8.965, 23.872], [6.54, 3.365, 16.649], [0.879, 5.714, 18.257], [9.462, 8.849, 17.469], [2.301, 7.85, 11.847], [4.484, 6.559, 21.868], [3.529, 2.791, 17.011], [9.269, 2.072, 14.478], [4.482, 2.561, 23.444], [9.736, 6.523, 23.829], [0.986, 9.284, 22.059], [2.736, 3.71, 23.882], [10.244, 5.267, 14.37], [6.233, 1.268, 23.815], [4.987, 0.915, 15.308], [2.736, 10.399, 22.339], [0.978, 1.314, 21.859], [6.238, 10.4, 22.342], [4.482, 1.309, 21.859], [5.648, 6.366, 15.669], [9.737, 10.403, 22.345], [9.737, 8.967, 23.877], [2.716, 7.754, 19.684], [4.487, 9.282, 22.053], [7.986, 1.312, 21.863], [4.488, 7.815, 23.449], [1.191, 1.412, 19.738], [7.985, 1.239, 19.718], [0.983, 2.561, 23.449], [1.124, 6.342, 15.636], [6.231, 3.71, 23.872], [0.749, 7.023, 19.742], [7.875, 6.652, 19.75], [9.706, 4.345, 18.421], [7.989, 7.816, 23.45], [2.356, 7.52, 16.745], [6.234, 5.15, 22.348], [2.734, 5.151, 22.355], [4.491, 6.531, 19.705], [2.96, 2.504, 19.576], [0.986, 7.818, 23.454], [9.734, 1.271, 23.82], [6.282, 7.855, 20.047], [2.674, 0.01, 20.056], [0.697, 3.294, 19.213], [9.736, 5.153, 22.356], [7.989, 6.562, 21.867], [9.472, 8.232, 13.364], [9.777, 0.478, 20.198], [7.844, 0.089, 18.017], [7.987, 4.036, 22.062], [7.99, 9.284, 22.057], [2.731, 5.337, 20.243], [2.736, 6.522, 23.825], [6.305, 0.072, 20.227], [2.732, 1.268, 23.81], [0.985, 4.037, 22.067], [6.239, 6.52, 23.82], [6.248, 9.239, 18.592], [7.993, 7.676, 14.451], [4.481, 4.033, 22.057], [7.984, 2.564, 23.449], [9.733, 3.712, 23.881], [2.617, 4.169, 18.518], [8.339, 3.068, 19.154], [0.982, 6.564, 21.871], [0.799, 8.062, 14.161], [0.023, 3.441, 12.365], [1.87, 2.04, 15.119], [4.425, 1.221, 19.862], [7.937, 5.5, 18.014], [6.4, 4.185, 18.569], [4.457, 5.049, 18.376], [3.906, 3.772, 14.543], [5.07, 5.878, 12.427], [5.847, 2.278, 18.86], [2.82, 9.027, 17.989], [10.223, 1.544, 16.032], [2.502, 10.258, 16.602], [5.548, 1.788, 16.88], [9.664, 5.503, 20.232], [7.528, 8.039, 17.523], [9.904, 7.218, 16.47], [2.694, 6.551, 14.21], [3.095, 0.392, 14.826], [8.889, 4.143, 13.346], [4.782, 0.052, 18.0], [0.451, 1.062, 17.785], [4.498, 5.621, 14.263], [0.769, 8.786, 18.447]]}, "structure_after_r2SCAN": {"cell_angstrom": [10.5, 10.5, 29.0], "elements": "Si O O Si O O Si O O O O O O O O O O O Si Si O Si O O O O Si Si O O Si O O Si Si O Si O Si Si O O O O Si Si O O O O O O O Si Si O O O Si Si Si O O Si O O O Si O O O Si O O O O Hf O O O O Hf O O O O Hf O O O O O O Hf O Hf O O Hf O O O O Hf Hf Hf Hf Hf O Hf Hf Hf Hf O Hf Hf Hf O Hf O O O O Hf O Hf O O O O O O O O O O Hf O O Hf O Hf O O O O O Mg O Mg O O O O U U O U O O O O Mg U O O Mg O", "tags": "001001101000110110010000100110111011001001111000011011011100100101110101111211211112112222121222212212221121211121221122111221112212122211222112111111111111111111111111", "positions_angstrom": [[9.808, 4.388, 5.914], [6.827, 3.411, 7.708], [9.049, 9.386, 11.851], [0.954, 9.727, 6.361], [6.502, 7.398, 5.365], [4.951, 6.559, 9.717], [2.974, 4.509, 9.049], [2.878, 5.903, 8.27], [8.476, 7.298, 9.731], [0.759, 0.532, 5.376], [5.803, 4.938, 5.917], [9.678, 7.114, 7.369], [3.153, 8.768, 13.744], [4.486, 1.789, 11.5], [9.866, 4.404, 7.529], [3.096, 8.365, 9.217], [9.314, 2.937, 16.106], [4.779, 7.23, 7.202], [6.358, 0.833, 6.349], [2.596, 2.999, 15.081], [8.28, 4.0, 5.52], [10.03, 7.358, 5.806], [0.396, 3.266, 5.421], [7.738, 0.859, 7.248], [5.752, 4.11, 10.464], [0.888, 8.255, 5.68], [6.811, 3.658, 6.111], [9.9, 10.121, 10.716], [2.872, 10.19, 11.21], [4.859, 0.7, 7.065], [0.062, 4.185, 8.952], [9.502, 6.712, 12.155], [7.304, 4.785, 14.109], [3.263, 0.778, 7.5], [5.792, 3.309, 8.925], [3.268, 4.802, 10.612], [3.914, 7.117, 8.546], [10.159, 9.804, 7.383], [5.925, 2.493, 11.23], [6.037, 6.415, 6.56], [4.265, 3.652, 8.527], [1.652, 4.166, 15.776], [6.247, 1.957, 9.703], [1.609, 3.793, 8.699], [2.188, 7.631, 13.261], [0.844, 1.93, 6.226], [7.196, 6.24, 7.719], [6.655, 10.052, 5.368], [10.175, 5.834, 5.239], [2.028, 2.271, 10.982], [10.396, 5.534, 9.832], [2.39, 1.992, 6.789], [0.676, 9.262, 10.13], [3.193, 1.191, 10.689], [7.415, 8.677, 5.762], [10.48, 0.905, 11.512], [10.09, 2.904, 9.833], [3.327, 1.021, 9.086], [9.21, 0.554, 7.895], [8.287, 7.394, 8.137], [0.422, 2.387, 11.133], [6.299, 2.237, 5.505], [8.869, 8.301, 5.118], [2.207, 8.84, 10.524], [10.222, 1.77, 7.426], [8.227, 4.856, 11.119], [7.036, 2.609, 12.332], [4.73, 5.482, 10.93], [7.6, 8.695, 7.405], [9.03, 0.203, 9.462], [2.43, 9.941, 7.029], [9.148, 6.143, 10.701], [9.066, 7.756, 19.011], [9.344, 9.789, 15.121], [5.878, 5.132, 19.595], [5.81, 8.761, 23.24], [7.123, 6.377, 15.51], [4.315, 7.787, 17.603], [2.312, 8.763, 23.242], [6.246, 3.149, 16.069], [0.416, 5.509, 17.5], [9.118, 8.801, 17.023], [2.136, 7.651, 11.611], [4.056, 6.358, 21.237], [3.181, 2.412, 16.539], [9.226, 1.73, 13.845], [4.055, 2.36, 22.814], [9.308, 6.322, 23.198], [0.558, 9.082, 21.428], [2.308, 3.509, 23.251], [9.866, 5.004, 14.332], [5.806, 1.067, 23.184], [4.704, 0.662, 14.703], [2.309, 10.198, 21.708], [0.55, 1.112, 21.228], [5.81, 10.198, 21.711], [4.054, 1.107, 21.228], [5.307, 6.173, 15.498], [9.31, 10.202, 21.714], [9.31, 8.765, 23.246], [2.365, 7.594, 19.153], [4.059, 9.08, 21.422], [7.559, 1.111, 21.232], [4.06, 7.614, 22.818], [0.739, 1.183, 19.147], [7.543, 1.077, 19.114], [0.556, 2.36, 22.818], [0.814, 6.117, 15.334], [5.803, 3.509, 23.241], [0.431, 6.753, 19.128], [7.509, 6.497, 19.123], [9.263, 4.091, 17.781], [7.561, 7.614, 22.819], [2.118, 7.279, 16.33], [5.806, 4.949, 21.717], [2.307, 4.949, 21.724], [4.098, 6.344, 19.097], [2.516, 2.318, 19.104], [0.559, 7.616, 22.823], [9.306, 1.07, 23.189], [5.886, 7.669, 19.493], [2.251, -0.184, 19.38], [0.298, 2.991, 18.424], [9.308, 4.952, 21.725], [7.562, 6.36, 21.236], [9.206, 8.252, 13.455], [9.33, 0.262, 19.582], [7.425, -0.096, 17.419], [7.559, 3.834, 21.431], [7.562, 9.083, 21.426], [2.195, 5.181, 19.58], [2.309, 6.321, 23.194], [5.864, -0.102, 19.608], [2.304, 1.067, 23.179], [0.558, 3.836, 21.436], [5.812, 6.318, 23.189], [5.849, 9.046, 18.043], [7.481, 7.736, 14.124], [4.054, 3.831, 21.426], [7.556, 2.363, 22.818], [9.306, 3.511, 23.25], [2.226, 3.898, 17.941], [7.922, 2.914, 18.648], [0.554, 6.363, 21.24], [0.67, 7.831, 13.928], [-0.01, 3.455, 12.279], [1.7, 1.76, 14.454], [4.01, 1.06, 19.228], [7.588, 5.294, 17.393], [5.982, 4.02, 17.942], [4.036, 4.816, 17.816], [3.83, 3.488, 14.237], [5.044, 5.842, 12.39], [5.475, 2.084, 18.239], [2.463, 8.886, 17.432], [10.111, 1.233, 15.39], [1.932, 10.055, 15.994], [5.251, 1.577, 16.242], [9.297, 5.256, 19.577], [7.238, 7.826, 17.169], [9.521, 7.23, 15.885], [2.388, 6.129, 13.883], [2.878, 0.028, 14.277], [8.684, 4.038, 13.054], [4.385, -0.135, 17.352], [-0.134, 0.593, 17.237], [4.253, 5.39, 14.08], [0.437, 8.53, 17.88]]}, "run_times": ["melt and quench of 2 cells with the learned potential PET-MAD, 64 runs (168 atoms): 2,465 to 4,937 s each on 4 vCPUs (AMD EPYC, Intel Xeon).", "r²SCAN relaxation, 128 runs (168 atoms): 427 to 2,432 s each on 16 vCPUs (AMD EPYC, Intel Xeon).", "HSE06 single point, 4 runs (168 atoms): 837 to 1,033 s each on 16 vCPUs (AMD EPYC)."]}